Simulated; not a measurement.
{"material": "amorphous La₂Hf₂O₇", "defect": "Nb in place of Hf", "method": "These results are calculated by density functional theory, in the hybrid HSE06 unless a key names another functional. The film is modelled by 6 periodic cells, with no surface, which were chosen from 8 for a low energy and a wide gap. First the learned potential PET-MAD-S 1.6 quenched them from the melt at about 80 K/ps, with springs to keep hot anions from pairing. r²SCAN then aged each by keeping whichever of over 100 local disturbances lowered it, and r²SCAN+rVV10 relaxed it to zero stress. Plain r²SCAN then relaxed its atoms once more. Each site is a random Hf atom of a cell. The film only relaxes about the defect, and isn't melted or annealed with it, so an impurity that was there during growth may be bonded otherwise. Our plane-wave PAW DFT code relaxed each charge at fixed volume and spin, first in r²SCAN (500 eV) from distorted starts and from the neighbouring charges' structures, and then in HSE06 (450 eV) from the best of those, at Γ. Spin–orbit coupling and zero-point motion are left out. Charged cells have Kumagai and Oba's correction, and vertical levels that of Gake et al., both in our own code, with the film's dielectric constants from perturbation theory in r²SCAN, at Γ in one to three of its cells.", "known_error": "In our tests, mostly on vacancies, H and main-group guests in oxides and nitrides, a site's thermodynamic level in HSE06 moved by 0.05 eV in VASP at the same structures (root mean square), by 0.2 in a cell four times as large, and by 0.2 with 60% more starts, which moved a mean of six sites by 0.1. Most hardly moved, and a few by 1 eV or more. Those starts moved HSE06's vertical levels by 0.4 eV, and formation energies in both HSE06 and r²SCAN by 0.2, apart from two sites in Si₃N₄. Where we compared them, HSE06's gaps of such cells lay from about 1.5 eV under measured ones (SiO₂ and AlN) to about 1 over (Nb₂O₅), so whether a level near an edge is in a real film's gap isn't settled.", "check_against_measurements": "In HSE06, eleven vertical levels in amorphous oxides were 0.9 eV from measured absorption, photoemission and detrapping energies (root mean square), which misses our bar of 0.6, though an absorption also has the attraction that these leave out. The error in a change was 1.2 eV, against 2.1 for predicting none. HSE06's thermodynamic levels in two silicate glasses failed against redox potentials in melts: under 80% of pairs were in order, and changes were worse than predicting none. A melt compensates each charge and these cells don't, and the errors follow the defect's charge, by about 1 eV for each unit.", "definitions": "A level is the Fermi level at which two relaxed charges are equal in energy, whatever barrier lies between them. A vertical level keeps the atoms of its first charge, and has no attraction between electron and hole. Each method's edges are its own highest filled and lowest empty levels of the same cell with nothing added. They can be tail states, and they and the film's own traps can lie on the miscoordinated atoms that a fast quench leaves. U is the level at which a charge gains an electron less that at which it loses one. It is given only at sites where every carrier is on or beside the defect, and the spin on the Nb changes in both steps with no bond between anions made or broken, so its mean needn't be the difference of the mean levels. A carrier counts as spread if under about half of it lies in a sphere of 15 atoms' volume. So small a cell can't hold a shallow, hydrogen-like state. A state with no unpaired electron is spin-restricted. Each method has its own state of each charge, which is the lowest that it found, except that one with a spread carrier has to be 0.7 eV lower to count, and one with a carrier trapped elsewhere 0.5 eV. Charges that weren't tried can be lower, as the film itself can trap further carriers. A bond is any contact within 0.45 Å of the covalent radii's sum that no third atom bridges at over 80°. Formation energies have the Fermi level at the method's own valence edge, and exchange atoms with bcc Nb and hcp Hf. They leave out what the glass itself gained, where undoing the defect shows a gain. If the Nb held all the change, its formal valence would be the charge plus 4.", "charges_tried": ["+1", "0", "−1"], "sites": 6, "levels": [{"charges": "+1/0", "above_valence_edge_in_hse06_ev": {"mean": 3.88, "standard_deviation": 0.11, "sites": 6}, "below_conduction_edge_in_hse06_ev": {"mean": 1.45, "standard_deviation": 0.16, "sites": 6}, "above_valence_edge_by_site_in_hse06_ev": [3.77, 3.95, 3.98, 3.72, 3.88, 3.99], "above_valence_edge_in_r2scan_ev": {"mean": 3.21, "standard_deviation": 0.15, "sites": 6}}, {"charges": "0/−1", "above_valence_edge_in_hse06_ev": {"mean": 4.52, "standard_deviation": 0.27, "sites": 6}, "below_conduction_edge_in_hse06_ev": {"mean": 0.81, "standard_deviation": 0.27, "sites": 6}, "above_valence_edge_by_site_in_hse06_ev": [4.33, 4.53, 4.57, 4.15, 4.63, 4.93], "above_valence_edge_in_r2scan_ev": {"mean": 3.72, "standard_deviation": 0.24, "sites": 6}}], "vertical_levels": [{"from_charge": "+1", "to_charge": "0", "above_valence_edge_in_hse06_ev": {"mean": 5.0, "standard_deviation": 0.08, "sites": 5}, "below_conduction_edge_in_hse06_ev": {"mean": 0.32, "standard_deviation": 0.09, "sites": 5}, "above_valence_edge_by_site_in_hse06_ev": [4.89, 4.99, 5.02, null, 5.01, 5.1], "notes_on_hse06": ["At 1 of the 6 sites there is no value, as a carrier lay away from the defect, the orbital nearest the gap wasn't the defect's, the changed state wasn't found on it, or a calculation failed. The mean leaves such sites out."]}, {"from_charge": "0", "to_charge": "+1", "above_valence_edge_in_hse06_ev": {"mean": 2.71, "standard_deviation": 0.15, "sites": 6}, "below_conduction_edge_in_hse06_ev": {"mean": 2.62, "standard_deviation": 0.2, "sites": 6}, "above_valence_edge_by_site_in_hse06_ev": [2.55, 2.85, 2.86, 2.52, 2.71, 2.78]}, {"from_charge": "0", "to_charge": "−1", "above_valence_edge_in_hse06_ev": {"mean": 5.37, "standard_deviation": 0.2, "sites": 2}, "below_conduction_edge_in_hse06_ev": {"mean": 0.0, "standard_deviation": 0.25, "sites": 2}, "above_valence_edge_by_site_in_hse06_ev": [null, null, 5.51, 5.22, null, null], "notes_on_hse06": ["At 4 of the 6 sites there is no value, as a carrier lay away from the defect, the orbital nearest the gap wasn't the defect's, the changed state wasn't found on it, or a calculation failed. The mean leaves such sites out.", "At 1 of the 6 sites it lies within the conduction band."]}, {"from_charge": "−1", "to_charge": "0", "above_valence_edge_in_hse06_ev": {"mean": 3.24, "standard_deviation": 0.22, "sites": 6}, "below_conduction_edge_in_hse06_ev": {"mean": 2.1, "standard_deviation": 0.25, "sites": 6}, "above_valence_edge_by_site_in_hse06_ev": [3.05, 3.44, 3.42, 2.91, 3.38, 3.21]}], "u_by_charge_in_hse06_ev": {"0": {"mean": 0.64, "standard_deviation": 0.18, "sites": 6}}, "states_in_hse06": [{"charge": "+1", "sites_where_it_is_the_lowest_of_the_charges_tried_somewhere_in_the_gap": 6, "sites_by_unpaired_electrons": {"0": 6}, "bonds_of_the_added_Nb": {"O": {"mean_number": 6.0, "mean_length_angstrom": 2.0}}, "formation_energy_in_r2scan_ev": {"mean": -0.02, "standard_deviation": 0.23, "sites": 6}}, {"charge": "0", "sites_by_where_its_carriers_lie": {"on or beside the defect": 6}, "sites_where_it_is_the_lowest_of_the_charges_tried_somewhere_in_the_gap": 6, "sites_by_unpaired_electrons": {"1": 6}, "sites_by_element_with_most_spin": {"Nb": 6}, "spin_on_the_added_Nb_where_the_state_has_unpaired_electrons": {"mean": 0.75, "standard_deviation": 0.03, "sites": 6}, "bonds_of_the_added_Nb": {"O": {"mean_number": 6.0, "mean_length_angstrom": 2.08}}, "formation_energy_in_r2scan_ev": {"mean": 3.19, "standard_deviation": 0.25, "sites": 6}}, {"charge": "−1", "sites_by_where_its_carriers_lie": {"on or beside the defect": 6}, "sites_where_it_is_the_lowest_of_the_charges_tried_somewhere_in_the_gap": 6, "sites_by_unpaired_electrons": {"2": 4, "0": 2}, "sites_by_element_with_most_spin": {"Nb": 4}, "spin_on_the_added_Nb_where_the_state_has_unpaired_electrons": {"mean": 1.44, "standard_deviation": 0.04, "sites": 4}, "bonds_of_the_added_Nb": {"O": {"mean_number": 5.8, "mean_length_angstrom": 2.14}}, "formation_energy_in_r2scan_ev": {"mean": 6.9, "standard_deviation": 0.34, "sites": 6}}], "film": {"cells": 6, "atoms_in_a_cell": {"Hf": 20, "La": 20, "O": 70}, "atoms_of_all_its_cells_by_number_of_bonds_in_r2scan": {"Hf": {"5": 11, "6": 97, "7": 12}, "La": {"5": 4, "6": 22, "7": 49, "8": 41, "9": 4}, "O": {"2": 1, "3": 117, "4": 283, "5": 19}}, "density_in_r2scan_rvv10_g_per_cm3": 7.65, "static_dielectric_constant_in_r2scan": 21.95, "electronic_dielectric_constant_in_r2scan": 4.19, "gap_in_hse06_ev": 5.33, "gap_in_r2scan_ev": 4.24, "cells_found_to_trap_one_hole_stably_with_nothing_added_in_hse06": "6 of 6", "level_of_that_hole_above_valence_edge_in_hse06_ev": {"mean": 0.78, "standard_deviation": 0.09, "sites": 6}, "cells_found_to_trap_one_electron_stably_with_nothing_added_in_hse06": "6 of 6", "level_of_that_electron_above_valence_edge_in_hse06_ev": {"mean": 4.6, "standard_deviation": 0.2, "sites": 6}}, "run_times": ["a batch of r²SCAN relaxations in our DFT code, 66 runs (110 atoms): 16 to 957 s each on 16 vCPUs (AMD EPYC).", "a batch of HSE06 relaxations in our DFT code, 33 runs (110 atoms): 61 to 1,010 s each on 16 vCPUs (AMD EPYC).", "a batch of HSE06 single points in our DFT code, 6 runs (110 atoms): 374 to 773 s each on 16 vCPUs (AMD EPYC)."]}